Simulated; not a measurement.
{"formula": "VNiAl", "space_group": "Cmcm", "property": "relaxed structure and formation energy", "method": {"name": "r²SCAN", "program": "dft", "known_error": "On magnetic metals in our tests, it missed measured formation enthalpies by 0.08 eV per atom and volumes by 2% on average. Its competing phases and elements may have used one too. Put on one zero, their energies agreed within 0.13 meV per atom in nine of ten, but about one magnetic run in fifty ended in another state."}, "notes": ["A learned potential took the relaxation's first steps, and DFT finished it. No distortion of lower symmetry was looked for, except any that an order of spins or orbitals brings, so the crystal may be unstable against one.", "The hull is built from a list of measured and predicted phases of these elements, in the same method. Most of those were relaxed by a learned potential and then loosely by DFT, which in a few left the potential's cell as it was.", "In our tests the cohesive energies of 22 transition metals missed by 0.4 eV per atom on average, and a compound carries its elements' errors in proportion.", "The states at the Fermi level are averaged over about 0.1 eV.", "The formation energy is relative to bcc V, ferromagnetic fcc Ni and fcc Al.", "Our list of phases has no other structure of this formula, so none was compared.", "r²SCAN can give a metal moments that are too large, or that the real one lacks, and can choose the wrong order."], "values": {"formation_energy_eV_per_atom": -0.446, "energy_above_hull_meV_per_atom": 29, "cohesive_energy_eV_per_atom": 4.75, "band_gap_eV": 0.0, "states_at_fermi_level_per_eV_per_atom": 0.85, "unenhanced_sommerfeld_coefficient_mJ_per_K2_per_mol_of_atoms": 2.01, "density_g_per_cm3": 6.07, "volume_Å3_per_atom": 12.45, "magnetic_order": "antiferromagnetic", "kind_of_order_is_decided_in_this_method": true, "net_moment_μB_per_formula_unit": 0.0, "dimensions_of_bonding": 3, "is_polar": false, "nearest_neighbours_Å": {"Ni–Al": 2.48, "V–V": 2.48}, "neighbours": {"V": "6 V (4 at 2.48 and 2 at 3.05 Å), 4 Ni (2 at 2.57 and 2 at 2.92 Å) and 4 Al (2 at 2.67 and 2 at 2.86 Å)", "Ni": "6 Al (4 at 2.48 and 2 at 2.52 Å), 4 V (2 at 2.57 and 2 at 2.92 Å) and 2 Ni at 2.81 Å", "Al": "6 Ni (4 at 2.48 and 2 at 2.52 Å), 4 V (2 at 2.67 and 2 at 2.86 Å) and 2 Al at 2.78 Å"}, "lowest_mixture_of_other_formulas": [{"formula": "NiAl", "space_group": "Pm-3m", "share_of_atoms": 0.556, "formation_energy_eV_per_atom": -0.676, "structure_is_from": "the Materials Project"}, {"formula": "V3Al", "space_group": "Fm-3m", "share_of_atoms": 0.222, "formation_energy_eV_per_atom": -0.278, "structure_is_from": "our own calculations"}, {"formula": "V3Ni", "space_group": "Pm-3n", "share_of_atoms": 0.222, "formation_energy_eV_per_atom": -0.17, "structure_is_from": "the Materials Project"}], "energy_above_that_mixture_meV_per_atom": 29}, "structure": {"cell": {"a": 3.05, "b": 12.519, "c": 3.914}, "sites": [["V", "4c", 0, 0.2459, 0.25], ["Ni", "4c", 0, 0.5808, 0.25], ["Al", "4c", 0, 0.921, 0.25]], "relaxed_in": "r²SCAN", "before_relaxation": {"source": "a calculated one from the Alexandria database", "space_group": "Cmcm", "cell": {"a": 3.066, "b": 12.574, "c": 3.933}, "sites": [["V", "4c", 0, 0.2456, 0.25], ["Ni", "4c", 0, 0.5817, 0.25], ["Al", "4c", 0, 0.9198, 0.25]]}}, "notes_on_the_results": {"notes": ["The relaxed crystal is itself among the listed phases, one from Alexandria."]}, "run_times": {"relaxation_and_ground_state": ["The learned potential PET-OMat, first guess at the structure, which DFT may not use (6 atoms): 7 s on 4 vCPUs (Intel Xeon).", "r²SCAN single point, 11 runs: from 7 s (6 atoms, 450 k-points, light settings) to 39 s (6 atoms, 1,120 k-points, spin-polarised) on 4 vCPUs (AMD EPYC), summing to 2.6 min.", "r²SCAN single point, 3 runs (12 atoms, 240 k-points, spin-polarised, light settings): 10 to 19 s each on 16 vCPUs (AMD EPYC), summing to 41 s.", "r²SCAN relaxation, 2 runs (6 atoms, 480 k-points, 6 steps): 14 to 15 s each on 4 vCPUs (AMD EPYC).", "r²SCAN relaxation, 2 runs (6 atoms): 12 s (1,280 k-points, 5 steps) and 17 s (480 k-points, spin-polarised, 6 steps) on 16 vCPUs (AMD EPYC).", "r²SCAN single point with band energies (6 atoms, 1,120 k-points, bands at 462 k-points, spin-polarised): 24 s on 16 vCPUs (AMD EPYC).", "Together these used 38 vCPU-minutes."]}}